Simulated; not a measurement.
{"formula": "Y4CuZn2Ga", "space_group": "R-3m", "property": "relaxed structure and formation energy", "method": {"name": "r²SCAN", "program": "dft", "known_error": "On alloys and other crystals with few anions or none in our tests, it missed measured formation enthalpies by 0.05 eV per atom and volumes by 1.5% on average. Its competing phases and elements may have used any of our builds. Put on one zero, their energies agreed within 0.13 meV per atom in nine of ten, but about one magnetic run in fifty ended in another state."}, "notes": ["A learned potential took the relaxation's first steps, and DFT finished it. No distortion of lower symmetry was looked for, except any that an order of spins or orbitals brings, so the crystal may be unstable against one.", "The hull is built from a list of measured and predicted phases of these elements, in the same method. Most of those were relaxed by a learned potential and then loosely by DFT, which in a few left the potential's cell as it was.", "In our tests the cohesive energies of 22 transition metals missed by 0.4 eV per atom on average, and a compound carries its elements' errors in proportion.", "The states at the Fermi level are averaged over about 0.1 eV.", "A label such as Y1 counts that element's sites, in the structure's order.", "The formation energy is relative to hcp Y (ferromagnetic in r²SCAN, unlike the real metal; the moments lower that metal by about 40 meV per Y atom), fcc Cu, hcp Zn and α-Ga.", "Our list of phases has no other structure of this formula, so none was compared."], "values": {"formation_energy_eV_per_atom": -0.41, "energy_above_hull_meV_per_atom": 36, "cohesive_energy_eV_per_atom": 3.68, "band_gap_eV": 0.0, "states_at_fermi_level_per_eV_per_atom": 0.77, "unenhanced_sommerfeld_coefficient_mJ_per_K2_per_mol_of_atoms": 1.82, "density_g_per_cm3": 5.78, "volume_Å3_per_atom": 22.25, "magnetic_order": "none", "dimensions_of_bonding": 3, "is_polar": false, "nearest_neighbours_Å": {"Y–Cu": 3.02, "Y–Zn": 3.02, "Y–Ga": 3.09}, "neighbours": {"Y1": "1 Cu at 3.02 Å, 4 Zn (3 at 3.05 and 1 at 3.13 Å), 3 Ga at 3.09 Å and 6 Y (3 at 3.54 and 3 at 3.60 Å)", "Y2": "4 Zn (1 at 3.02 and 3 at 3.08 Å), 3 Cu at 3.05 Å, 1 Ga at 3.12 Å and 6 Y (3 at 3.49 and 3 at 3.54 Å)", "Cu": "8 Y (2 at 3.02 and 6 at 3.05 Å) [cube]", "Zn": "8 Y at 3.02 to 3.13 Å", "Ga": "8 Y (6 at 3.09 and 2 at 3.12 Å)"}, "shortest_distances_of_other_pairs_Å": {"Cu–Zn": 3.54, "Zn–Ga": 3.55}, "lowest_mixture_of_other_formulas": [{"formula": "Y3Ga2", "space_group": "I4/mcm", "share_of_atoms": 0.312, "formation_energy_eV_per_atom": -0.653, "structure_is_from": "the Materials Project"}, {"formula": "YCu", "space_group": "Pnma", "share_of_atoms": 0.25, "formation_energy_eV_per_atom": -0.242, "structure_is_from": "the Materials Project"}, {"formula": "YZn", "space_group": "Pm-3m", "share_of_atoms": 0.25, "formation_energy_eV_per_atom": -0.385, "structure_is_from": "the Materials Project"}, {"formula": "YZn2", "space_group": "Imma", "share_of_atoms": 0.188, "formation_energy_eV_per_atom": -0.453, "structure_is_by_analogy": true}], "energy_above_that_mixture_meV_per_atom": 36}, "structure": {"cell": {"a": 5.01, "c": 24.564}, "sites": [["Y", "6c", 0, 0, 0.1229], ["Y", "6c", 0, 0, 0.373], ["Cu", "3a", 0, 0, 0], ["Zn", "6c", 0, 0, 0.2502], ["Ga", "3b", 0, 0, 0.5]], "relaxed_in": "r²SCAN", "before_relaxation": {"source": "a calculated one from the Alexandria database", "space_group": "R-3m", "cell": {"a": 5.031, "c": 24.702}, "sites": [["Y", "6c", 0, 0, 0.1236], ["Y", "6c", 0, 0, 0.3736], ["Cu", "3a", 0, 0, 0], ["Zn", "6c", 0, 0, 0.2497], ["Ga", "3b", 0, 0, 0.5]]}}, "notes_on_the_results": {"notes": ["No lower state came from starting with parallel or opposed spins."]}, "run_times": {"relaxation_and_ground_state": ["The learned potential PET-MAD, first guess at the structure, which DFT may not use (8 atoms): 13 s on 4 vCPUs (AMD EPYC).", "r²SCAN single point, 16 runs: from 12 s (8 atoms, 196 k-points, light settings) to 35 s (16 atoms, 98 k-points, spin-polarised, light settings) on 4 vCPUs (AMD EPYC), summing to 5.4 min.", "r²SCAN relaxation (8 atoms, 256 k-points, 5 steps): 9 s on 16 vCPUs (AMD EPYC).", "r²SCAN single point with band energies (8 atoms, 256 k-points, bands at 150 k-points): 11 s on 16 vCPUs (AMD EPYC).", "Together these used 28 vCPU-minutes."]}}